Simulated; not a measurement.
{"formula": "FeRh4CuGa2", "space_group": "P4/mmm", "property": "relaxed structure and formation energy", "method": {"name": "r²SCAN", "program": "dft", "known_error": "On magnetic metals in our tests, it missed measured formation enthalpies by 0.08 eV per atom and volumes by 2% on average. Its competing phases and elements may have used any of our builds. Put on one zero, their energies agreed within 0.13 meV per atom in nine of ten, but about one magnetic run in fifty ended in another state."}, "notes": ["A learned potential took the relaxation's first steps, and DFT finished it. No distortion of lower symmetry was looked for, except any that an order of spins or orbitals brings, so the crystal may be unstable against one.", "The hull is built from a list of measured and predicted phases of these elements, in the same method. Most of those were relaxed by a learned potential and then loosely by DFT, which in a few left the potential's cell as it was.", "In our tests the cohesive energies of 22 transition metals missed by 0.4 eV per atom on average, and a compound carries its elements' errors in proportion.", "The states at the Fermi level are averaged over about 0.1 eV.", "A label such as Ga1 counts that element's sites, in the structure's order.", "Our list of phases has no other structure of this formula, so none was compared.", "r²SCAN puts the magnetic metals Cr, Fe and Co too low in energy beside many of their compounds, so one that has been made can seem unstable, most of all where that element is among its competing phases. In our tests, the formation energies of CoSb, Co₂P, Zr₂Co, HfCo₂, FeGe, FeSi and Cr₃Si lay about 0.1 to 0.2 eV per atom above measured ones, but those of Pt's alloys with Cr or Fe (CrPt₃, FePt, FePt₃ and Fe₃Pt) lay about as far below.", "r²SCAN can give a metal moments that are too large, or that the real one lacks, and can choose the wrong order."], "structure": {"cell": {"a": 4.21, "c": 5.965}, "sites": [["Fe", "1a", 0, 0, 0], ["Rh", "4i", 0, 0.5, 0.2488], ["Cu", "1d", 0.5, 0.5, 0.5], ["Ga", "1b", 0, 0, 0.5], ["Ga", "1c", 0.5, 0.5, 0]], "relaxed_in": "r²SCAN", "before_relaxation": {"source": "a calculated one from the Open Quantum Materials Database", "space_group": "P4/mmm", "cell": {"a": 4.223, "c": 6.015}, "sites": [["Fe", "1a", 0, 0, 0], ["Rh", "4i", 0, 0.5, 0.2437], ["Cu", "1d", 0.5, 0.5, 0.5], ["Ga", "1b", 0, 0, 0.5], ["Ga", "1c", 0.5, 0.5, 0]]}}, "values": {"formation_energy_eV_per_atom": -0.505, "energy_above_hull_meV_per_atom": 0, "cohesive_energy_eV_per_atom": 5.0, "band_gap_eV": 0.0, "states_at_fermi_level_per_eV_per_atom": 0.35, "unenhanced_sommerfeld_coefficient_mJ_per_K2_per_mol_of_atoms": 0.84, "density_g_per_cm3": 10.53, "volume_Å3_per_atom": 13.21, "magnetic_order": "ferromagnetic", "kind_of_order_is_decided_in_this_method": true, "net_moment_μB_per_formula_unit": 4.86, "dimensions_of_bonding": 3, "is_polar": false, "nearest_neighbours_Å": {"Fe–Rh": 2.58, "Rh–Cu": 2.58, "Rh–Ga": 2.58}, "neighbours": {"Fe": "8 Rh at 2.58 Å and 6 Ga at 2.98 Å", "Rh": "2 Fe at 2.58 Å, 4 Ga at 2.58 Å, 2 Cu at 2.58 Å and 6 Rh (1 at 2.97, 4 at 2.98 and 1 at 3.00 Å)", "Cu": "8 Rh at 2.58 Å and 6 Ga at 2.98 Å", "Ga1": "8 Rh at 2.58 Å, 4 Cu at 2.98 Å and 2 Fe at 2.98 Å", "Ga2": "8 Rh at 2.58 Å, 4 Fe at 2.98 Å and 2 Cu at 2.98 Å"}, "lowest_mixture_of_other_formulas": [{"formula": "Rh3CuGa2", "space_group": "P-3m1", "share_of_atoms": 0.643, "formation_energy_eV_per_atom": -0.564, "structure_is_by_analogy": true}, {"formula": "Fe5Rh6Cu", "space_group": "Cmmm", "share_of_atoms": 0.214, "formation_energy_eV_per_atom": -0.228, "structure_is_from": "Alexandria"}, {"formula": "Rh2FeGa", "space_group": "Fm-3m", "share_of_atoms": 0.143, "formation_energy_eV_per_atom": -0.548, "structure_is_from": "the Materials Project"}], "energy_above_that_mixture_meV_per_atom": -15}, "notes_on_the_results": {"notes": ["The formation energy is relative to ferromagnetic bcc Fe, fcc Rh, fcc Cu and α-Ga.", "The relaxed crystal is itself among the listed phases, one from OQMD."]}, "run_times": {"relaxation_and_ground_state": ["The learned potential PET-OMat, first guess at the structure, which DFT may not use (8 atoms): 9 s on 4 vCPUs (AMD EPYC).", "r²SCAN single point, 10 runs: from 8 s (8 atoms, 294 k-points, light settings) to 27 s (8 atoms, 810 k-points, spin-polarised) on 4 vCPUs, summing to 2.7 min.", "r²SCAN single point, 6 runs (spin-polarised): from 9 s (16 atoms, 144 k-points, light settings) to 62 s (32 atoms, 288 k-points) on 16 vCPUs (AMD EPYC), summing to 2.2 min.", "r²SCAN relaxation, 3 runs (spin-polarised): from 12 s (8 atoms, 392 k-points, 5 steps) to 78 s (32 atoms, 288 k-points, 4 steps) on 16 vCPUs (AMD EPYC), summing to 1.9 min.", "r²SCAN single point with band energies (8 atoms, 1,152 k-points, bands at 207 k-points, spin-polarised): 16 s on 16 vCPUs (AMD EPYC).", "Together these used 80 vCPU-minutes."]}}